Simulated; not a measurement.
{"formula": "Mg2Ag5Au", "space_group": "Pbam", "property": "Mössbauer parameters", "of": {"nucleus": "197Au"}, "method": {"name": "r²SCAN", "program": "dft", "known_error": "Those of linear gold(I) were 11 to 38% too small, and those of square-planar gold(III) up to 1.9 mm/s off, most of all where the measured one is near zero."}, "notes": ["Spin–orbit coupling is left out, which can move the gradients at and beside Au. In our tests it moved some heavy elements' by next to nothing, and Bi's in Bi₂Se₃ by over half.", "The line was fitted to shifts from −1.47 to +2.45 mm/s, so one outside that range may be further off."], "structure": {"cell": {"a": 5.833, "b": 11.682, "c": 4.091}, "sites": [["Mg", "4g", 0.2331, 0.3798, 0], ["Ag", "2b", 0, 0, 0.5], ["Ag", "4g", 0.2345, 0.1288, 0], ["Ag", "4h", 0.0152, 0.7498, 0.5], ["Au", "2d", 0, 0.5, 0.5]], "relaxed_in": "r²SCAN", "starting_structure": "a calculated one from the Alexandria database"}, "values": {"sites": {"Au": {"isomer_shift_mm_per_s": null, "quadrupole_splitting_mm_per_s": -0.92, "Vzz_1e21_V_per_m2": -8.15, "asymmetry": 0.62, "Vzz_axis": "at 87° to its shortest bond (to Mg)"}}}, "ground_state": {"method": "r²SCAN", "program": "dft", "energy_above_hull_meV_per_atom": 25, "magnetic_order": "none"}, "notes_on_the_results": {"notes": ["The parameters are for atoms at rest. Velocities are for the γ ray of 77.3 keV. The splitting has the sign of eQVzz, for the ground level's tabulated quadrupole moment Q of +547 mb (Stone, IAEA, INDC(NDS)-0833, 2021).", "At Au the isomer shift comes out as +2.92 mm/s.", "By Löwdin's projections in the DFT code, Au's d orbitals hold 9.81 electrons, and dxy + dx²−y² − (dxz + dyz)/2 − dz² is +0.01, with z along the axis of Vzz. These counts move charge from anions to cations, so they compare only between sites with like neighbours, and to about 0.03 electron. A positive imbalance makes Vzz more positive, but uneven p orbitals, which aren't counted, often outweigh it.", "The isomer shift is against a source in Pt, from the density at the nucleus by a straight line that is fitted to the measured shifts of 12 sites. It misses those by nearly a fifth of their range, so the shift isn't given as a value."]}, "run_times": {"this_property": ["r²SCAN single point with electric field gradients (16 atoms, 640 k-points): 2.5 min on 4 vCPUs (Intel Xeon).", "r²SCAN single point with electric field gradients on a coarser k-mesh as a check (16 atoms, 324 k-points): 38 s on 4 vCPUs (Intel Xeon).", "r²SCAN single point (16 atoms, 324 k-points): 42 s on 16 vCPUs (Intel Xeon).", "Together these used 24 vCPU-minutes."]}}